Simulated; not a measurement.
{"formula": "Cs4BaP6O18", "space_group": "P31c", "property": "spin–orbit splittings at the band edges", "method": {"name": "r²SCAN with spin–orbit coupling", "program": "dft", "known_error": "In our tests on 11 semiconductors with no atom heavier than tellurium, r²SCAN's split-off energies were typically 5% under the measured ones (in Carrier and Wei, arXiv:cond-mat/0403409), while its gaps are usually too narrow, and its spin splittings have had only one test against measurement (Sakano et al., arXiv:1205.3005)."}, "notes": ["The bands, and so the gap, were made self-consistent with spin–orbit coupling, with no atom moved.", "The remaining notes are on the crystal's structure and ground state.", "The gap in r²SCAN is typically 20 to 30% too narrow, by our tests."], "structure": {"cell": {"a": 11.588, "c": 9.12}, "sites": [["Cs", "2b", "1/3", "2/3", 0], ["Cs", "6c", 0.0075, 0.2368, 0.2396], ["Ba", "2b", "1/3", "2/3", 0.491], ["P", "6c", 0.0049, 0.5501, 0.7591], ["P", "6c", 0.0249, 0.7161, 0.5067], ["O", "6c", 0.0191, 0.6769, 0.1707], ["O", "6c", 0.0438, 0.8363, 0.9762], ["O", "6c", 0.0469, 0.6233, 0.9169], ["O", "6c", 0.1242, 0.5474, 0.7038], ["O", "6c", 0.1253, 0.5494, 0.2696], ["O", "6c", 0.1718, 0.7815, 0.4889]], "relaxed_in": "r²SCAN", "starting_structure": "a calculated one from the Materials Project"}, "values": {"r²SCAN_gap_without_the_coupling_eV": 5.93, "r²SCAN_gap_with_the_coupling_eV": 5.92, "valence_top_at": "Γ", "conduction_bottom_at": "Γ", "valence_spin_splitting_meV": 0, "valence_spin_splitting_coefficient_α_eV_Å": "under 0.05", "conduction_spin_splitting_meV": 0, "conduction_spin_splitting_coefficient_α_eV_Å": "under 0.05"}, "ground_state": {"method": "r²SCAN", "program": "dft", "energy_above_hull_meV_per_atom": 0, "magnetic_order": "none"}, "notes_on_the_results": {"notes": ["Without the coupling, neither edge is a threefold level that lies clear of the other bands, so no split-off energy is given.", "Spins at the valence edge: the band's two branches lie within 1 meV of each other. Near Γ they have no splitting that is linear in k, or one with a coefficient under 0.05 eV Å. The fit gives about 0.016, which is too small to be resolved here.", "Spins at the conduction edge: the band's two branches lie within 1 meV of each other. Near Γ they have no splitting that is linear in k, or one with a coefficient under 0.05 eV Å. The fit gives about 0.006, which is too small to be resolved here."]}, "run_times": {"this_property": ["r²SCAN+SOC single point with band energies (58 atoms, 12 k-points, with a search for the band edges over many further k-points): 5.5 min on 16 vCPUs (AMD EPYC)."]}}